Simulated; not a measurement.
{"material": "amorphous Ta₅₉Y₃₅Ti₆ oxide", "nominal_atomic_percent": {"O": 67.95, "Ta": 18.91, "Ti": 1.92, "Y": 11.22}, "how_its_cells_were_made": "The learned potential PET-MAD-S 1.6 cooled 6 melts of about 100 atoms (starting temperature 3900 to 4500 K) at 87 to 99 K/ps, with its pressure corrected to DFT's, to 45% of their starting temperature, and then to 300 K in a few ps. VASP, in r²SCAN+rVV10 without spin, then relaxed each glass's atoms and volume at 0 K. Springs kept the hot anions from pairing. So fast a quench leaves more disorder than a real glass has, and the composition may really crystallise or unmix.", "cell": "Number 6 of 6. One cell's values scatter about the glass's.", "atoms_in_the_cell": {"O": 68, "Ta": 19, "Ti": 2, "Y": 11}, "structure": {"method": "A learned potential's quench, last relaxed in r²SCAN+rVV10 by our DFT code.", "cubic_cell_side_angstrom": 11.053, "positions_angstrom": {"O": [[8.59, 3.18, 8.31], [10.38, 10.7, 1.41], [10.26, 3.48, 6.5], [0.82, 7.97, 10.1], [1.17, 10.85, 10.46], [8.52, 4.38, 4.35], [4.2, 5.73, 6.8], [4.08, 7.21, 1.67], [4.17, 5.31, 9.58], [11.05, 5.58, 4.8], [9.63, 5.53, 1.78], [2.92, 9.46, 5.9], [10.68, 5.8, 8.05], [4.6, 0.02, 9.61], [7.67, 2.27, 2.11], [2.58, 9.19, 0.7], [10.18, 8.08, 1.1], [9.69, 0.87, 3.82], [0.4, 1.5, 8.19], [8.25, 1.89, 5.81], [7.35, 6.77, 2.61], [7.02, 5.53, 9.18], [5.67, 10.93, 4.84], [3.62, 3.52, 2.59], [0.69, 3.53, 2.43], [0.55, 10.65, 4.87], [7.62, 7.83, 7.95], [5.9, 2.58, 3.93], [10.04, 8.22, 7.97], [2.04, 1.1, 2.08], [8.38, 9.81, 2.7], [2.98, 2.11, 9.7], [3.12, 9.94, 3.56], [5.94, 4.65, 1.22], [4.97, 5.61, 4.01], [3.35, 1.65, 4.62], [7.42, 10.93, 0.09], [9.33, 6.43, 10.23], [1.51, 3.76, 7.59], [6.45, 4.13, 6.47], [9.86, 9.82, 10.27], [7.01, 10.2, 8.54], [5.0, 1.76, 1.03], [5.88, 2.42, 9.28], [7.45, 7.01, 5.18], [10.45, 8.44, 4.23], [4.01, 3.25, 7.45], [0.9, 9.32, 2.59], [9.65, 10.98, 7.94], [0.85, 2.5, 4.9], [7.37, 8.35, 0.12], [8.5, 5.55, 6.98], [8.14, 3.86, 11.01], [8.4, 10.03, 5.75], [4.98, 10.13, 0.96], [1.0, 8.14, 6.33], [1.72, 5.83, 9.3], [10.97, 4.38, 10.92], [1.88, 5.98, 6.77], [10.08, 1.89, 10.53], [2.83, 7.86, 8.15], [5.05, 7.79, 5.79], [5.58, 8.8, 3.25], [4.08, 0.61, 7.05], [1.52, 6.4, 1.18], [5.04, 8.28, 9.87], [2.51, 4.35, 4.7], [2.57, 7.33, 4.36]], "Ta": [[3.94, 0.01, 5.31], [2.06, 2.53, 3.22], [5.93, 9.87, 10.11], [10.84, 6.14, 0.45], [8.3, 3.78, 6.05], [3.24, 7.49, 6.29], [10.69, 0.48, 9.54], [8.57, 9.65, 0.71], [5.86, 2.98, 2.04], [4.07, 9.05, 2.14], [10.2, 10.21, 3.28], [3.1, 4.84, 8.14], [0.82, 7.28, 8.11], [8.47, 9.55, 7.49], [7.23, 3.67, 9.43], [1.37, 8.95, 4.56], [6.08, 7.12, 3.94], [0.88, 4.31, 5.76], [0.63, 9.3, 0.56]], "Ti": [[8.98, 6.62, 8.4], [4.27, 1.73, 8.57]], "Y": [[3.25, 0.68, 0.28], [10.82, 3.59, 8.85], [7.44, 6.09, 0.53], [9.73, 3.14, 1.44], [3.19, 7.16, 10.46], [6.33, 6.31, 7.08], [4.59, 3.66, 5.26], [2.92, 5.63, 2.82], [9.27, 6.46, 3.91], [7.43, 0.89, 4.04], [10.42, 1.21, 6.04]]}}, "density": {"method": "The volume that VASP's r²SCAN+rVV10 gave after the learned potential's quench.", "known_error": "It was 4% from the measured density (root mean square) in 45 oxide glasses and dense films.", "g_per_cm3": 6.89}, "thermal_conductivity": {"method": "Calculated by the harmonic theory of Allen and Feldman, in r²SCAN+rVV10 without spin, by our plane-wave PAW DFT code. That relaxed the cell's atoms again at its volume, to 0.003 eV/Å, and found its force constants by perturbation theory, at 500 eV and Γ. They were interpolated to 4×4×4 wavevectors, with the long-ranged forces of the Born charges. A mode's diffusivity sums its couplings to the others by the heat flux, and we gave that sum's delta function a Gaussian's standard deviation of 1.1 meV, which is four spacings of the lower half of the modes. The modes have Bose–Einstein statistics, and the structure is frozen at every temperature. Anharmonicity, the long free paths of sound waves, any electrons' heat and a film's interfaces are left out.", "known_error": "It usually reads low, and it failed its check on films. For about 55 bulk oxide glasses at room temperature, it gave a median 0.8 of the measured value, and 0.65 to 1.1 for eight in ten. About a quarter of those were measured as diffusivities, which we multiplied by our own heat capacities. For 19 oxide and nitride films the median was 0.8 too, but that range was 0.5 to 1.6, and it predicted the changes between one laboratory's films no better than assuming none. In–Zn and In–Ga–Zn oxides read 0.45 to 0.75, and no oxide of Hf or Zr could be checked. Other temperatures are nearly unchecked, and the cold values can be much lower still, as Si₃N₄'s was at 100 K.", "at_300_k_w_per_m_k": 0.709, "along_x_y_and_z_at_300_k_w_per_m_k": [0.739, 0.631, 0.758], "by_temperature_w_per_m_k": {"100 K": 0.374, "150 K": 0.503, "200 K": 0.595, "250 K": 0.661, "300 K": 0.709, "400 K": 0.77, "500 K": 0.805, "600 K": 0.826}}, "dielectric_response": {"method": "Perturbation theory in r²SCAN+rVV10 by our DFT code, on a shifted 2×2×2 mesh, with the ions' part from the harmonic modes at Γ. One soft mode can dominate that part in a cell.", "known_error": "These weren't themselves checked against measurements. In 356 oxide cells both constants were a median 2% above those of a method in VASP, whose static constant erred by about 25% against measured oxides. That one was 1.6 to 1.8 times too high for five of nine films with much La or Zr, and only 0.4 to 0.6 of the four highest measured constants, those of Nb₂O₅, SrTa₂O₆, LaLuO₃ and a bismuth borate.", "electronic_dielectric_constant": 4.13, "static_dielectric_constant": 18.1, "mean_born_charges_e": {"O": -2.33, "Ta": 5.44, "Ti": 4.93, "Y": 4.1}}, "run_times": ["r²SCAN+rVV10 relaxation, perturbation theory with a field and Allen–Feldman sums in our DFT code (100 atoms): 642 s on 16 vCPUs (AMD EPYC)."]}